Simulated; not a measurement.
{"formula": "ZrCoBi", "space_group": "F-43m", "property": "surface energy and band edges", "of": {"face": "(1 1 1)", "terminations": ["Bi, with Co at 0.89 Å beneath it as cut", "Zr, with Co at 0.89 Å beneath it as cut"]}, "method": {"name": "r²SCAN on a slab, with HSE06 for the band edges that are marked so", "program": "dft", "known_error": "In our tests on ten faces, ionisation energies were on average 0.4 eV off in HSE06 and 0.8 in r²SCAN, and up to 1.1 and 1.7 too low (MgO), and seven faces' affinities 0.3 and 0.4 eV off on average, and up to 0.9 and 1.2; the surface energy is untested."}, "notes": ["The slab has no spin, so any moment that Co would take up at the face is left out.", "The band edges given are the crystal's own.", "The surface stress is rough: in our test on one face of a metal, it went from 0.8 to 1.9 N/m with the mesh and the thickness.", "The cut breaks 18.1 Zr–Bi (3.09 Å), 6.0 Co–Bi (2.68 Å) and 6.0 Zr–Co (2.68 Å) bonds per nm², for the two new faces together.", "The slab's two sides differ, so its energy and stress are their means, and any pair of numbers is in the order of the terminations.", "The slab is bare and stoichiometric. A learned potential (PET-OMat) chose its cut and starting positions, from which r²SCAN relaxed it, with its middle held. A reconstruction may have been missed."], "caution": "Some of these results are doubtful; see the notes after them.", "values": {"mean_surface_energy_J_per_m2": 1.69, "ionisation_energy_eV": [4.84, 3.71], "electron_affinity_eV": [3.7, 2.57], "ionisation_energy_hse06_eV": [5.01, 3.94], "electron_affinity_hse06_eV": [3.69, 2.63], "work_function_eV": [4.49, 3.36], "mean_tensile_surface_stress_averaged_over_directions_N_per_m": 1.8, "outer_atoms_move_out_from_slab_middle_A": [{"Bi": -0.05}, {"Zr": -0.06}]}, "structure": {"cell": {"a": 6.184}, "sites": [["Zr", "4a", 0, 0, 0], ["Co", "4c", 0.25, 0.25, 0.25], ["Bi", "4b", 0.5, 0.5, 0.5]], "relaxed_in": "r²SCAN", "starting_structure": "a calculated one from the Materials Project", "slab": {"atoms": 18, "thickness_A": 21.4, "surface_cell": {"a": 4.37, "b": 4.37, "gamma": 120.0}}}, "ground_state": {"method": "r²SCAN", "program": "dft", "energy_above_hull_meV_per_atom": 0, "magnetic_order": "none"}, "notes_on_the_results": {"notes": ["The slab has no gap, because its faces have states of their own or charge passes between them. Moments or a larger reconstruction could open a gap and lower the energy.", "HSE06 was run on a mesh that is coarse for a slab with no gap, so its band edges are less sure.", "The values leave out spin–orbit coupling, which takes the crystal's gap from 1.14 to 1.11 eV, and can move both band edges.", "The remaining notes are on the crystal's structure and ground state.", "Spin–orbit coupling narrows the gap in r²SCAN little, if at all. In our tests on such compounds of Pb, Bi or Po, that gap was typically 20 to 30% narrower than HSE06's, which may itself be too wide."]}, "run_times": {"this_property": ["The learned potential PET-OMat, first guess at the structure, which DFT may not use (3 atoms): 7 s on 4 vCPUs (Intel Xeon).", "The learned potential PET-OMat, screening and relaxations of candidate slabs, 3 runs (at most 128 atoms): from 24 s (1 face) to 59 s (7 faces) on 16 vCPUs, summing to 1.9 min.", "r²SCAN relaxation in a fixed cell, 7 runs (cell with vacuum): from 15 s (12 atoms, 81 k-points, 4 steps) to 54 s (42 atoms, 36 k-points, 2 steps) on 16 vCPUs (AMD EPYC), summing to 3.5 min.", "r²SCAN relaxation in a fixed cell (12 atoms, 16 k-points, cell with vacuum, 4 steps): 20 s on 4 vCPUs (AMD EPYC).", "r²SCAN single point, 13 runs: from 6 s (3 atoms, 175 k-points) to 78 s (21 atoms, 35 k-points, cell with vacuum) on 4 vCPUs (AMD EPYC), summing to 7.6 min.", "r²SCAN single point, 6 runs (cell with vacuum): from 24 s (18 atoms, 169 k-points) to 77 s (42 atoms, 81 k-points) on 16 vCPUs (AMD EPYC), summing to 4.0 min.", "r²SCAN single point with band energies, 2 runs (cell with vacuum): 56 s (30 atoms, 35 k-points, bands at 26 k-points) and 99 s (42 atoms, 81 k-points, bands at 16 k-points) on 16 vCPUs (AMD EPYC).", "r²SCAN single point with band energies, 2 runs (3 atoms, bands at 1 k-point): 5 s (6×6×6 k-mesh) and 5 s (5×5×5 k-mesh) on 4 vCPUs (AMD EPYC).", "HSE06 single point with band energies (3 atoms, 6×6×6 k-mesh, bands at 2 k-points): 7 s on 16 vCPUs (AMD EPYC).", "HSE06 single point, 3 runs (cell with vacuum): from 2.8 min (12 atoms, 25 k-points) to 42 min (30 atoms, 16 k-points) on 16 vCPUs (AMD EPYC), summing to 51 min.", "Together these used 17 vCPU-hours.", "These runs were for 4 cuts of its faces together."]}}